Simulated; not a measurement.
{"material": "I4/mmm TiGa₃(001) on P6₃/mmc Nb₄AlC₃(0001)", "family": "joints between two conductors", "design": {"substrate": "Nb4AlC3", "film": "TiGa3", "fit": 1}, "method": "One abrupt interface between two stoichiometric slabs in vacuum, at 0 K, with the film strained to the substrate. Indices are on the axes of each space group's standard setting. Each crystal was relaxed beforehand in r²SCAN+rVV10 in VASP. The learned potential PET-MAD ranked its faces and endings, and with D3 chose the arrangement, and but for magnetic metals and some other magnets set the film's thinning and inner displacements and each slab's far face, which DFT holds as they are. r²SCAN+rVV10 in our DFT code (PAW, 480 eV, dipole correction) relaxed up to 6 Å on each side of the interface, and the same atoms of each slab alone, for up to three pairs of endings. The values are those of the pair with the highest work of separation less the cost of its two cuts, which is the potential's less what the bare slabs gain in DFT.", "check_against_measurements": {"summary": "The works were compared with published values for 30 pairs. The 6 pairs of solid elements, whose values rest on estimated surface energies, were 0.27 J/m² off (root mean square), but the 24 of a metal on a carbide, nitride or boride, mostly measured as liquid drops and then raised by 28% (the median by which the solid metals' calculated surface energies exceed their liquids' measured surface tensions), were 1.3 J/m² too high on average, and their differences hardly beat predicting none (1.15 against 1.26 J/m²). The work functions of 41 faces, nearly all of elements, were 0.31 eV off, and 0.11 eV too low on average. Works between other compounds, and the distance, are unchecked. About a fifth of the library was added after this comparison: most of its magnets, ordered alloys and semimetals, every crystal of over 24 atoms, and those with Pr, Nd or a noble gas.", "properties": {"work of separation": {"bar": "missed, with an error in a change of 1.18 J/m², against a bar of 0.45 and 1.44 for predicting no change", "least_change_taken_as_resolved": "1.45 J/m²"}, "contact potential": {"bar": "missed, with an error in a change of 0.41 eV, against a bar of 0.30 and 0.82 for predicting no change", "least_change_taken_as_resolved": "0.45 eV"}}}, "warnings": ["Nothing tests how far the two crystals would react in time, or whether this interface could be grown. Other faces, endings or oxygen contents can give very different values."], "substrate": {"formula": "Nb4AlC3", "space_group": "P6_3/mmc", "lattice_lengths_A": [3.135, 3.135, 24.262], "face": "(0001)", "cells_in_the_ending": 1, "outer_planes_before_relaxing": "Nb, C at 1.2 Å, Nb at 2.5 Å", "on_the_relaxed_bare_face": "each element's outermost atom lies at a depth of 0.0 Å for Nb, 1.1 Å for C and 9.8 Å for Al", "bare_work_function_eV": 4.58}, "film": {"formula": "TiGa3", "space_group": "I4/mmm", "lattice_lengths_A": [3.751, 3.751, 8.709], "face": "(001)", "cells_in_the_ending": 1, "outer_planes_before_relaxing": "TiGa, Ga₂ at 2.2 Å", "on_the_relaxed_bare_face": "each element's outermost atom lies at a depth of 0.0 Å for Ga and 0.3 Å for Ti", "note": "The lattice lengths are the unstrained crystal's, and the bare levels the strained film's.", "bare_work_function_eV": 4.32}, "fit": "3 cells of TiGa₃(001) on 5 of Nb₄AlC₃(0001), with [110] along [1-100], in 42.6 Å² and 76 atoms; the film is strained by +2.4% and −1.5% in the plane and −0.1% along its normal", "values": {"work_of_separation_J_per_m2": 4.24, "shortest_distance_across_A": 2.68, "contact_potential_eV": -0.26}, "standard_errors": {"work_of_separation_J_per_m2": 0.03, "contact_potential_eV": 0.13, "shortest_distance_across_A": 0.02}, "definitions": {"work_of_separation_J_per_m2": "The energy to part the interface into two relaxed slabs, with the film still strained.", "shortest_distance_across_A": "The shortest distance between an atom of the substrate and one of the film.", "contact_potential_eV": "The film's work function less the substrate's, on the bare faces that join.", "standard_errors": "Rough allowances for tied endings, a field in a slab, charge in r²SCAN's bands or a semimetal's gap on the k-mesh. They aren't statistical, and leave out the method's own error."}, "search": ["the learned potential PET-MAD, with D3's dispersion, relaxed 32 placings of 4 pairs of endings, and has a work of separation of 4.73 J/m² for this one", "Nb₄AlC₃ ends, before relaxing and in one cell of its face, in Nb, C at 1.2 Å, Nb at 2.5 Å", "TiGa₃ ends, before relaxing and in one cell of its face, in TiGa, Ga₂ at 2.2 Å"], "other_endings": ["in the same DFT with TiGa₃ ending in Ga₂, TiGa at 2.2 Å, which ranks 0.07 J/m² behind: contact potential −0.01 eV and work of separation 4.18 J/m², with a bare work function of 4.57 eV for TiGa₃ and Ga–Nb nearest across (its joined cell's furthest atom, of Ga, moved 0.10 Å)", "in the same DFT with Nb₄AlC₃ ending in Al, Nb at 2.3 Å, which ranks 0.81 J/m² behind: contact potential +0.01 eV and work of separation 3.41 J/m², with a bare work function of 4.31 eV for Nb₄AlC₃ and Ga–Al nearest across (its joined cell's furthest atom, of Al, moved 0.46 Å)", "another pair of endings ties with the first, in this ranking or in the potential's alone, so its values could have come first"], "bonding": "shortest distance across 2.68 Å (Ga–Nb, the film's atom first); contacts within 1.17 times their covalent radii and 0.7 Å of both atoms' shortest: Ga–Nb 21.1 per nm² at 2.68–3.33 Å, Ti–Nb 16.4 per nm² at 2.87–3.30 Å", "structure": {"cell_A": [[0.0, 5.43, 0.0], [-7.838, -2.715, 0.0], [0.0, 0.0, 38.4]], "symbols": "Al Nb C Nb C Nb C Nb Al Nb C Nb C Nb C Nb Al Nb C Nb C Nb C Nb Al Nb C Nb C Nb C Nb Al Nb C Nb C Nb C Nb Ga Ga Ti Ga Ga Ga Ti Ga Ga Ga Ti Ga Ga Ga Ti Ga Ga Ga Ti Ga Ga Ga Ti Ga Ga Ga Ti Ga Ga Ga Ti Ga Ga Ga Ti Ga", "substrate_atoms": 40, "positions_from_the_learned_potential_A": [[-4.7, 0.9, 7.69], [-6.27, 0.0, 9.9], [-6.27, 1.81, 11.07], [-4.71, 0.91, 12.37], [-6.27, 0.01, 13.7], [-6.27, 1.82, 15.04], [-4.72, 0.9, 16.35], [-6.32, 0.03, 17.52], [-1.56, 0.9, 7.69], [-3.14, 0.0, 9.9], [-3.14, 1.81, 11.07], [-1.57, 0.91, 12.37], [-3.14, -0.0, 13.7], [-3.14, 1.8, 15.02], [-1.56, 0.9, 16.35], [-3.13, 0.01, 17.5], [-3.13, 3.62, 7.69], [-4.71, 2.72, 9.9], [-4.7, -0.91, 11.07], [-3.14, 3.62, 12.37], [-4.7, 2.71, 13.7], [-4.72, -0.91, 15.03], [-3.14, 3.63, 16.32], [-4.67, 2.72, 17.55], [-6.27, -1.81, 7.69], [-0.0, 0.0, 9.9], [-0.0, 1.81, 11.07], [-6.27, -1.81, 12.37], [-7.84, -2.71, 13.7], [-0.0, 1.81, 15.04], [-6.26, -1.8, 16.35], [-7.79, -2.68, 17.53], [-7.83, 0.9, 7.69], [-1.57, 2.72, 9.9], [-1.57, 4.53, 11.07], [-0.0, 3.62, 12.37], [-1.57, 2.71, 13.7], [-1.55, 4.52, 15.03], [-0.02, 3.63, 16.35], [-1.61, 2.71, 17.54], [-4.5, 0.05, 30.71], [-7.11, 0.04, 30.71], [-5.81, 1.4, 28.49], [-5.8, -1.32, 28.59], [-7.11, 0.04, 26.39], [-4.5, 0.04, 26.39], [-5.81, -1.31, 24.25], [-5.8, 1.41, 24.2], [-4.51, 0.01, 22.06], [-7.13, 0.13, 22.06], [-5.79, 1.37, 19.97], [-5.83, -1.4, 19.74], [-1.89, 2.76, 30.71], [-4.5, 2.76, 30.71], [-3.19, 4.11, 28.49], [-3.19, 1.4, 28.59], [-4.49, 2.76, 26.39], [-1.88, 2.76, 26.39], [-3.19, 1.39, 24.25], [-3.19, 4.11, 24.2], [-1.89, 2.71, 22.08], [-4.49, 2.72, 22.08], [-3.21, 4.15, 20.0], [-3.19, 1.51, 19.68], [-7.11, 2.76, 30.71], [-1.88, 0.04, 30.71], [-0.58, 1.4, 28.49], [-0.58, 4.12, 28.59], [-1.88, 0.04, 26.39], [-7.11, 2.76, 26.39], [-0.58, 4.12, 24.25], [-0.58, 1.4, 24.21], [-7.09, 2.84, 22.07], [-1.87, -0.01, 22.06], [-0.6, 1.38, 19.96], [-0.57, 4.06, 19.74]], "relaxed_positions_A": [[-4.7, 0.9, 7.69], [-6.27, 0.0, 9.9], [-6.27, 1.81, 11.07], [-4.71, 0.91, 12.37], [-6.27, 0.0, 13.69], [-6.28, 1.81, 15.04], [-4.72, 0.89, 16.34], [-6.31, 0.02, 17.51], [-1.56, 0.9, 7.69], [-3.14, 0.0, 9.9], [-3.14, 1.81, 11.07], [-1.57, 0.91, 12.37], [-3.14, 0.0, 13.69], [-3.14, 1.79, 15.03], [-1.56, 0.9, 16.34], [-3.13, -0.0, 17.5], [-3.13, 3.62, 7.69], [-4.71, 2.72, 9.9], [-4.7, -0.91, 11.07], [-3.14, 3.62, 12.37], [-4.71, 2.72, 13.7], [-4.72, -0.91, 15.04], [-3.14, 3.63, 16.31], [-4.69, 2.71, 17.52], [-6.27, -1.81, 7.69], [-0.0, 0.0, 9.9], [-0.0, 1.81, 11.07], [-6.27, -1.81, 12.37], [-7.84, -2.71, 13.69], [-0.01, 1.81, 15.04], [-6.26, -1.81, 16.33], [-7.8, -2.69, 17.51], [-7.83, 0.9, 7.69], [-1.57, 2.72, 9.9], [-1.57, 4.53, 11.07], [-0.0, 3.62, 12.37], [-1.57, 2.72, 13.7], [-1.57, 4.52, 15.04], [-0.02, 3.62, 16.34], [-1.59, 2.71, 17.52], [-4.48, 0.03, 30.82], [-7.09, 0.03, 30.82], [-5.79, 1.38, 28.6], [-5.79, -1.33, 28.7], [-7.09, 0.03, 26.5], [-4.48, 0.03, 26.5], [-5.79, -1.32, 24.34], [-5.79, 1.39, 24.27], [-4.5, -0.02, 22.11], [-7.12, 0.13, 22.12], [-5.76, 1.36, 20.02], [-5.82, -1.4, 19.76], [-1.87, 2.75, 30.82], [-4.48, 2.74, 30.82], [-3.18, 4.1, 28.6], [-3.18, 1.38, 28.7], [-4.48, 2.74, 26.5], [-1.87, 2.74, 26.5], [-3.18, 1.36, 24.34], [-3.18, 4.08, 24.27], [-1.88, 2.69, 22.14], [-4.47, 2.7, 22.15], [-3.18, 4.12, 20.05], [-3.17, 1.49, 19.73], [-7.1, 2.75, 30.82], [-1.87, 0.03, 30.82], [-0.57, 1.38, 28.6], [-0.56, 4.1, 28.7], [-1.87, 0.03, 26.5], [-7.09, 2.74, 26.5], [-0.56, 4.11, 24.34], [-0.56, 1.39, 24.27], [-7.07, 2.84, 22.12], [-1.85, -0.03, 22.11], [-0.59, 1.38, 20.02], [-0.54, 4.05, 19.76]], "largest_force_eV_per_A": 0.036}, "run_times": ["structure search with the learned potential PET-MAD and D3 (76 atoms): 128 s on 16 vCPUs (AMD EPYC).", "r²SCAN+rVV10 relaxation of a slab in our DFT code, 7 runs (36 to 76 atoms): 61 to 328 s each on 16 vCPUs (Intel Xeon).", "r²SCAN+rVV10 single point of a slab in our DFT code, 7 runs (36 to 76 atoms): 30 to 164 s each on 16 vCPUs (AMD EPYC, Intel Xeon)."]}